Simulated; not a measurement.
{"formula": "Y5Cu3", "space_group": "P4/mmm", "property": "surface energy and work function", "of": {"face": "(1 0 0)", "termination": "half a plane of Y2Cu2, with Y3Cu at 1.74 Å beneath it as cut"}, "method": {"name": "r²SCAN on a slab", "program": "dft", "known_error": "In our r²SCAN tests, work functions were 0.2 eV too low on average and up to 0.7 (37 faces of 16 crystals), and five elements' mean surface energies within 21% of measurement; compounds' are untested."}, "notes": ["The surface stress is rough: in our test on one face of a metal, it went from 0.8 to 1.9 N/m with the mesh and the thickness.", "The cut leaves half of one plane on each side, and a face that ends in a whole plane can have very different values.", "The cut breaks 21.6 Y–Cu (2.97 to 3.01 Å), 18.0 Y–Y (3.37 to 3.81 Å) and 7.2 Cu–Cu (3.48 Å) bonds per nm², for the two new faces together.", "The slab is bare and stoichiometric. A learned potential (PET-OMat) chose its cut and starting positions, from which r²SCAN relaxed it. A reconstruction may have been missed, and no other thickness was tried."], "structure": {"cell": {"a": 3.475, "c": 16.015}, "sites": [["Y", "1a", 0, 0, 0], ["Y", "2g", 0, 0, 0.213], ["Y", "2h", 0.5, 0.5, 0.3948], ["Cu", "1b", 0, 0, 0.5], ["Cu", "2h", 0.5, 0.5, 0.1086]], "relaxed_in": "r²SCAN", "starting_structure": "a calculated one from the Alexandria database", "slab": {"atoms": 24, "thickness_A": 10.4, "surface_cell": {"a": 3.48, "b": 16.01, "gamma": 90.0}}}, "values": {"surface_energy_J_per_m2": 1.41, "work_function_eV": 3.46, "tensile_surface_stress_averaged_over_directions_N_per_m": 0.0, "outer_atoms_move_out_from_slab_middle_A": {"Y": -0.33, "Cu": -0.32}}, "ground_state": {"method": "r²SCAN", "program": "dft", "energy_above_hull_meV_per_atom": 39, "magnetic_order": "none"}, "notes_on_the_results": {"notes": ["Another cut of this face gives 1.34 J/m², as the mean of its two sides.", "Another cut of this face gives 1.37 J/m², as the mean of its two sides."]}, "run_times": {"this_property": ["The learned potential PET-OMat, first guess at the structure, which DFT may not use (8 atoms): 12 s on 4 vCPUs (AMD EPYC).", "The learned potential PET-OMat, screening and relaxations of candidate slabs, 3 runs (at most 112 atoms): from 39 s (1 face) to 3.9 min (15 faces) on 16 vCPUs (AMD EPYC), summing to 5.2 min.", "r²SCAN relaxation in a fixed cell (8 atoms, 121 k-points, cell with vacuum, 3 steps): 31 s on 4 vCPUs (Intel Xeon).", "r²SCAN relaxation in a fixed cell, 6 runs (cell with vacuum): from 30 s (24 atoms, 33 k-points, 4 steps) to 4.2 min (48 atoms, 22 k-points, 7 steps) on 16 vCPUs, summing to 9.2 min.", "r²SCAN single point, 2 runs (8 atoms): 49 s (256 k-points, cell with vacuum) and 73 s (1,216 k-points) on 4 vCPUs (Intel Xeon).", "r²SCAN single point, 9 runs: from 9 s (8 atoms, 1,280 k-points) to 77 s (48 atoms, 32 k-points, cell with vacuum) on 16 vCPUs (AMD EPYC), summing to 6.2 min.", "Together these used 5.7 vCPU-hours.", "These runs were for 7 cuts of its faces together."]}}